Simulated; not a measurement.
{"formula": "Zr2CoAu", "space_group": "Amm2", "property": "magnetic ordering temperature, exchange couplings and magnons", "method": {"name": "r²SCAN linear response, with a classical Monte Carlo", "program": "The DFT code and UppASD 6.0.2"}, "notes": ["The spins are turned slightly, with all the electrons free to relax, and the energy is mapped on E = −Σ J e·e over pairs of unit vectors, so a positive J favours parallel spins.", "The Curie–Weiss temperature is much rougher than an ordering temperature, and can have the wrong sign where couplings compete.", "A coupling's neighbours are the number of such pairs that an atom of its first site has, on average.", "An element's sites are numbered as they come in the structure.", "The values leave out spin–orbit coupling.", "The remaining notes are on the crystal's structure and ground state.", "r²SCAN puts the magnetic metals Cr, Fe and Co too low in energy beside many of their compounds, so one that has been made can seem unstable, most of all where that element is among its competing phases.", "r²SCAN can give a metal moments that are too large, or that the real one lacks, and can choose the wrong order."], "caution": "Some of these results are doubtful; see the notes after them.", "structure": {"cell": {"a": 4.27, "b": 3.362, "c": 10.347}, "sites": [["Zr", "2a", 0, 0, 0], ["Zr", "2b", 0.5, 0, 0.2918], ["Co", "2a", 0, 0, 0.7438], ["Au", "2b", 0.5, 0, 0.5686]], "relaxed_in": "r²SCAN", "starting_structure": "a calculated one from the Alexandria database"}, "values": {"neel_temperature_K": 228, "mean_field_temperature_K": 333, "curie_weiss_temperature_K": 190, "model_keeps_the_order": true, "magnon_bandwidth_meV": 212, "fastest_magnon_speed_km_per_s": 45, "mean_spins_by_hirshfeld_partitioning_μB": {"Co": 1.16}, "chief_couplings": [{"pair": "Co–Co", "distance_Å": 3.36, "neighbours": 2, "spins": "parallel", "J_meV": 23.3}, {"pair": "Co–Co", "distance_Å": 4.27, "neighbours": 2, "spins": "opposed", "J_meV": -3.0}, {"pair": "Co–Co", "distance_Å": 5.44, "neighbours": 4, "spins": "opposed", "J_meV": -3.2}, {"pair": "Co–Co", "distance_Å": 5.44, "neighbours": 4, "spins": "parallel", "J_meV": -0.7}, {"pair": "Co–Co", "distance_Å": 6.72, "neighbours": 2, "spins": "parallel", "J_meV": 7.5}, {"pair": "Co–Co", "distance_Å": 7.22, "neighbours": 4, "spins": "parallel", "J_meV": 0.8}]}, "ground_state": {"method": "r²SCAN", "program": "dft", "energy_above_hull_meV_per_atom": 66, "magnetic_order": "antiferromagnetic"}, "notes_on_the_results": {"notes": ["In this calculation it is a metal. The moment on Zr1 (0.25 μB) counts as induced, and not as a spin. Induced moments are by Hirshfeld's partitioning. The spins of Co are given the atoms' own moments, by Hirshfeld's partitioning, since the DFT code's figure for the moment that turns with each is much smaller, or of the other sign. The magnons depend on that choice, and are rough.", "All of one atom's couplings add up to: Co +86.2 meV. In such a sum each counts as positive where it favours this order. The model fades them out between 12 and 24 Å, and each sum is of the faded ones, though the chief couplings are given whole. In the model, parallel spins lie 19 meV per spin above this order, with the structure held.", "In the model this order is stable against every small turn, so no spiral, canting or other order lies lower.", "Moments this small change their size as they turn, which the model leaves out, so the temperatures may be wrong by a factor of two or more.", "The magnons are from linear spin-wave theory without anisotropy. The long waves' speed in the slowest direction couldn't be settled. The higher magnons would be broadened by the electrons' spin flips. The model holds these small moments at a fixed size, so its magnons may be far off.", "The response is on a k-mesh of 648 points, with a smearing of 0.1 eV.", "A metal's distant couplings converge slowly. In our test on 142 metals of up to 16 atoms, by the force theorem, a k-mesh 1.5 times as fine, with the couplings faded out by 36 Å, changed the mean-field temperature by a median 1%. It changed those stiffnesses and magnon speeds that we would give as values by a median 3%, and one in ten by over 14%, and it reversed the order's stability against small turns in 9 of the metals."]}, "run_times": {"this_property": ["r²SCAN single point (8 atoms, 96 k-points, spin-polarised, light settings): 21 s on 4 vCPUs (Intel Xeon).", "r²SCAN single point with exchange couplings (8 atoms, 648 k-points, spin-polarised): 6.7 min on 16 vCPUs (Intel Xeon).", "UppASD, classical Heisenberg Monte Carlo temperature scan with the model's ground state and spin waves (2 spins and 792 couplings per cell, supercells of some thousands of spins): 5.5 min on 2 vCPUs (Intel Xeon).", "Together these used 2.0 vCPU-hours."]}}